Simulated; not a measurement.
{"formula": "C7H6N4S3", "space_group": "P2_1", "property": "band gap", "method": {"name": "HSE06, without phonons or spin–orbit coupling, but for the values that name the coupling", "program": "dft", "known_error": ""}, "notes": ["HSE06's band edges were sought on its k-mesh, at points where the ground state's bands lie at or near their edges, and where its own levels pointed to a narrower gap. So a place that symmetry doesn't fix is usually taken from those bands, and is only rough.", "Coordinates of k are in the reciprocal axes of the conventional cell."], "values": {"band_gap_eV": 1.79, "gap_type": "direct", "valence_top_at": "near k = (0, 0.25, 0.5)", "conduction_bottom_at": "near k = (0, 0.25, 0.5)", "least_direct_gap_eV": 1.79, "band_gap_with_spin_orbit_eV": 1.79}, "structure": {"cell": {"a": 3.782, "b": 7.299, "c": 16.19, "beta": 91.81}, "sites": [["C", "2a", 0.0287, 0, 0.4439], ["C", "2a", 0.0893, 0.9387, 0.1826], ["C", "2a", 0.1854, 0.0966, 0.3011], ["C", "2a", 0.2453, 0.0739, 0.1278], ["C", "2a", 0.3429, 0.2527, 0.2692], ["C", "2a", 0.4174, 0.3671, 0.3371], ["C", "2a", 0.426, 0.0536, 0.6628], ["H", "2a", -0.1339, 0.0779, 0.4856], ["H", "2a", 0.2385, 0.9295, 0.4792], ["H", "2a", 0.1981, 0.0598, 0.7025], ["H", "2a", 0.1352, 0.3996, 0.589], ["H", "2a", 0.3386, 0.0923, 0.6005], ["H", "2a", 0.3837, 0.6565, 0.3144], ["N", "2a", 0.0587, 0.9445, 0.2621], ["N", "2a", 0.1729, 0.123, 0.3837], ["N", "2a", 0.2507, 0.0437, 0.0488], ["N", "2a", 0.313, 0.286, 0.4066], ["S", "2a", 0.0788, 0.2486, 0.8727], ["S", "2a", 0.0793, 0.8515, 0.0139], ["S", "2a", 0.4194, 0.282, 0.165]], "relaxed_in": "r²SCAN+rVV10", "starting_structure": "a measured one from the Crystallography Open Database"}, "ground_state": {"method": "r²SCAN+rVV10", "program": "dft", "energy_above_hull_meV_per_atom": 266, "band_gap_eV": 1.21, "magnetic_order": "none"}, "notes_on_the_results": {"notes": ["The valence bands are as high at a point near k = (0, 0.27, 0), to within 0.01 eV.", "Spin–orbit coupling doesn't change the gap in r²SCAN on this structure, and so is taken not to change HSE06's."]}, "run_times": {"this_property": ["HSE06 single point with band energies (40 atoms, 32 k-points, bands at 7 k-points): 28 s on 32 vCPUs (AMD EPYC).", "r²SCAN single point (40 atoms, 20 k-points): 49 s on 4 vCPUs (Intel Xeon).", "r²SCAN single point (40 atoms, 100 k-points): 17 s on 16 vCPUs (AMD EPYC).", "r²SCAN single point with band energies, 3 runs (40 atoms, 20 k-points): from 9 s (bands at 8 k-points) to 29 s (bands at 58 k-points) on 16 vCPUs (AMD EPYC), summing to 51 s.", "r²SCAN+SOC single point with band energies (40 atoms, 20 k-points, with a search for the band edges over many further k-points): 2.0 min on 16 vCPUs (AMD EPYC).", "Together these used 69 vCPU-minutes.", "Of these, the runs added for a study of the band edges with spin–orbit coupling (methods run: r²SCAN, r²SCAN+SOC) used 54 vCPU-minutes.", "A calculation may also rest on runs that weren't added for it."]}}